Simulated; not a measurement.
{"formula": "Ba2LaIrO6", "space_group": "R-3", "property": "magnetic moments under pressure", "method": {"name": "r²SCAN, from cells of slightly less and more volume with the shape and atoms relaxed, at 0 K", "program": "dft", "known_error": "In our tests of r²SCAN on three strongly magnetic metals, the net moment's fall with pressure was within 12% of the measured one in two of them, but three times too small in YFe₂, and in 29 crystals whose d ln m/d ln V was 1 or more, another meta-GGA found no magnetic order in half, and typically differed by a factor of two in the rest."}, "notes": ["The values leave out spin–orbit coupling.", "The remaining notes are on the crystal's structure and ground state.", "Without a U, r²SCAN can turn an insulating oxide or halide with moments into a metal.", "The magnetic orders were compared without spin–orbit coupling, which is strong on Ir, and can change which is lowest.", "r²SCAN can give a metal moments that are too large, or that the real one lacks, and can choose the wrong order."], "caution": "Some of these results are doubtful; see the notes after them.", "structure": {"cell": {"a": 6.095, "c": 14.675}, "sites": [["Ba", "6c", 0, 0, 0.2519], ["La", "3a", 0, 0, 0], ["Ir", "3b", 0, 0, 0.5], ["O", "18f", 0.0312, 0.4758, 0.2432]], "relaxed_in": "r²SCAN", "starting_structure": "a calculated one from the Materials Project"}, "values": {"log_moment_slope_with_log_volume": 0.09, "hydrostatic_bulk_modulus_GPa": 133}, "ground_state": {"method": "r²SCAN", "program": "dft", "energy_above_hull_meV_per_atom": 0, "magnetic_order": "ferromagnetic"}, "notes_on_the_results": {"notes": ["With 2% less and more volume (steps of 0.02 in ln V), and the shape and atoms relaxed, in the same magnetic order, the pressure changes by +2.78 and −2.55 GPa, which is a bulk modulus of 133 GPa. Each 1% of volume changes a by 0.28% and c by 0.45%.", "The integral of the spin density's size, which is 0.21 μB per atom, changes by −0.17% when squeezed and by +0.18% when stretched, so d ln m/d ln V is 0.09. The net moment doesn't change.", "Its elastic constants didn't settle whether the structure is mechanically stable, and these results are for it with its symmetry kept.", "The remaining notes are on the crystal's structure and ground state.", "The Ir ions lie on a symmetry axis and, by a rough count from the net moment, may have their d level partly filled. Uniform strains that split it led to no clearly lower state, but no run started from a Jahn–Teller distortion that alternates from ion to ion. So r²SCAN could have missed a gap that needs such a distortion, or an order of the orbitals or charges.", "Spin–orbit coupling takes the ground state's density of states at the Fermi level from 0.28 to 0.19 per eV per atom.", "By the formula's charges, its Ir has four 5d electrons, and in an octahedron spin–orbit coupling usually leaves such an ion with no moment (J = 0). So the real crystal may well have no moments on Ir, and no order of them. In our tests K₂OsBr₆ and Ba₂YIrO₆ kept their moments even with the coupling, though both are really non-magnetic (Warzanowski et al., doi:10.1103/PhysRevB.108.125120, 2023; and Hammerath et al., arXiv:1707.06027, 2017)."]}, "run_times": {"this_property": ["r²SCAN relaxation in a fixed cell, 7 runs (10 atoms, 8×8×8 k-mesh, spin-polarised): from 21 s (2 steps) to 27 s (3 steps) on 16 vCPUs (AMD EPYC), summing to 2.7 min."]}}